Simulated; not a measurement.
{"formula": "Cs2UBr6", "space_group": "Fm-3m", "property": "relaxed structure and formation energy", "method": {"name": "r²SCAN+U (U = 1 eV on uranium)", "program": "dft", "known_error": "On oxides and halides of Ce and uranium in our tests, it missed measured formation enthalpies by 0.04 eV per atom on average."}, "notes": ["A learned potential took the relaxation's first steps, and DFT finished it. No distortion of lower symmetry was looked for, except any that an order of spins or orbitals brings, so the crystal may be unstable against one.", "The values with spin–orbit coupling rest on a further run, with no atom moved and the spins started along c. All the others leave it out.", "The hull is built from a list of measured and predicted phases of these elements, in the same method. Most of those were relaxed by a learned potential and then loosely by DFT, which in a few left the potential's cell as it was.", "The energies of the metals with a U, and of O₂, F₂ and Cl₂, each have a shift that is fitted to measured formation enthalpies.", "The formation energy is relative to bcc Cs, uranium's fitted energy and solid Br₂.", "The moments on uranium are the spins alone, without the orbital moment, which opposes the spin and is usually as large or larger. The real moments on uranium, and their order, may be quite different, or they may vanish.", "Uranium has no stable isotope, so this crystal is radioactive.", "The formation energy isn't corrected for spin–orbit coupling.", "In our tests on UO₂, CeO₂ and CeF₃, the gap in r²SCAN+U was about 1 to 3 eV too narrow (against the measured gaps in Chen and Kaltsoyannis, J. Phys. Chem. C 126, 11426, 2022; Lukens et al., Chemical Science, 2023; and Itoh et al., Journal of Luminescence, 2009).", "With spin–orbit coupling a gap in r²SCAN+U is usually too narrow, so it needn't be nearer the real one than the gap without.", "r²SCAN+U can choose the wrong magnetic order, or give one to a crystal that really has none.", "With a U, an order of the f orbitals can distort a crystal far more than it really does."], "caution": "Some of these results are doubtful; see the notes after them.", "values": {"formation_energy_eV_per_atom": -1.912, "energy_above_hull_meV_per_atom": 0, "band_gap_eV": 1.7, "gap_is_direct": false, "least_direct_gap_eV": 1.81, "density_g_per_cm3": 4.62, "volume_Å3_per_atom": 39.3, "magnetic_order": "ferromagnetic", "kind_of_order_is_decided_in_this_method": false, "net_moment_μB_per_formula_unit": 2.0, "band_gap_with_spin_orbit_eV": 1.57, "dimensions_of_bonding": 3, "is_polar": false, "nearest_neighbours_Å": {"U–Br": 2.79, "Cs–Br": 3.97}, "neighbours": {"Cs": "12 Br at 3.97 Å [CsBr₁₂ cuboctahedron]", "U": "6 Br at 2.79 Å [UBr₆ octahedron]", "Br": "1 U at 2.79 Å and 4 Cs at 3.97 Å"}, "lowest_mixture_of_other_formulas": [{"formula": "Cs3UBr6", "space_group": "P2_1/c", "share_of_atoms": 0.556, "formation_energy_eV_per_atom": -2.001, "structure_is_by_analogy": true}, {"formula": "CsUBr6", "space_group": "R-3m", "share_of_atoms": 0.444, "formation_energy_eV_per_atom": -1.62, "structure_is_by_analogy": true}], "energy_above_that_mixture_meV_per_atom": -81}, "structure": {"cell": {"a": 11.227}, "sites": [["Cs", "8c", 0.25, 0.25, 0.25], ["U", "4a", 0, 0, 0], ["Br", "24e", 0.2482, 0, 0]], "relaxed_in": "r²SCAN+U (U = 1 eV on uranium)", "before_relaxation": {"source": "a guess, made by putting other elements into another crystal's structure, and relaxing or resizing it with learned potentials", "space_group": "P4/mnc", "cell": {"a": 7.788, "c": 11.628}, "sites": [["Cs", "4d", 0, 0.5, 0.25], ["U", "2a", 0, 0, 0], ["Br", "4e", 0, 0, 0.2417], ["Br", "8h", 0.2306, 0.2699, 0]]}}, "notes_on_the_results": {"notes": ["The crystal's relaxation began in space group P4/mnc with 18 atoms in the primitive cell, and ended within 0.03 Å of the higher symmetry of space group Fm-3m.", "Another structure of this formula, one from the Materials Project in space group I4/mmm, is level with the crystal, and has nearly the same volume.", "The relaxed crystal is itself among the listed phases, and the Materials Project or the COD lists a sample in that entry's space group, which needn't be the relaxed crystal's.", "The magnetic order is undecided, since the lowest states are too close to rank with confidence. The spins lie 7.9 Å or more apart and hardly couple, so they would be paramagnetic at all but the lowest temperatures.", "An order of the f orbitals shifts atoms by up to 0.02 Å, which is averaged out in the structure that is given.", "Occupations of the f shells' natural orbitals, out of 1 for each spin, with U = 1 eV on uranium: U, majority 1.00 × 2, 0.16 × 2, 0.07, 0.04 × 2 and minority 0.09 × 3, 0.04 × 2, 0.03, 0.00. These 5f orbitals are found without spin–orbit coupling, which would mix them, so the real states are combinations of them.", "The electrons with a U may settle in several states, and this is the lowest that a search found in this cell. The orbitals with a U have less symmetry than the starting structure, and the atoms were free to follow.", "Both edges of the gap belong to the majority spin. The least direct gap within one spin lies at L."]}, "run_times": {"relaxation_and_ground_state": ["The learned potential PET-OMat, first guess at the structure, which DFT may not use (18 atoms): 7 s on 4 vCPUs (Intel Xeon).", "r²SCAN+U single point, 9 runs (18 atoms): from 19 s (8 k-points, light settings) to 2.3 min (18 k-points, spin-polarised) on 4 vCPUs (Intel Xeon), summing to 12 min.", "r²SCAN+U single point, 3 runs (spin-polarised): from 34 s (9 atoms, 120 k-points) to 57 s (36 atoms, 4 k-points, light settings) on 16 vCPUs (Intel Xeon), summing to 2.4 min.", "r²SCAN+U search for the lowest filling of the orbitals, 3 runs (18 atoms, 4 k-points, spin-polarised, light settings): 1.7 to 7.3 min each on 4 vCPUs (Intel Xeon), summing to 13 min.", "r²SCAN+U relaxation, 8 runs (spin-polarised): from 2.2 min (18 atoms, 18 k-points, 3 steps) to 20 min (36 atoms, 8 k-points, 13 steps) on 16 vCPUs (Intel Xeon), summing to 58 min.", "r²SCAN+U single point with band energies, 3 runs (9 atoms, 120 k-points, spin-polarised): from 34 s (bands at 109 k-points) to 66 s (bands at 74 k-points) on 16 vCPUs, summing to 2.5 min.", "r²SCAN+U single point with band energies (9 atoms, 16 k-points, bands at 13 k-points, spin-polarised): 54 s on 4 vCPUs (Intel Xeon).", "r²SCAN+U+SOC single point with band energies, 2 runs (9 atoms, 16 k-points): 97 s (bands at 13 k-points) and 6.2 min (with a search for the band edges over many further k-points) on 16 vCPUs (Intel Xeon).", "Together these used 21 vCPU-hours."]}}